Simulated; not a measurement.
{"formula": "Cs2TlBiF6", "space_group": "Fm-3m", "property": "refractive index and optical absorption", "method": {"name": "r²SCAN with spin–orbit coupling, by independent particles, with the shift that would give HSE06's gap without the coupling, and without excitons, local fields or phonons", "program": "dft", "known_error": "In our tests it missed 15 measured gaps of compounds of Tl, Pb or Bi by 0.4 eV on average, mostly too low, and eight refractive indices were 4% too high."}, "notes": ["Each transition is smeared by 0.1 eV, which limits how well an onset is placed.", "In our tests on five halides of Tl or Pb, HSE06's gap with the coupling was 0.4 to 1.0 eV narrower than the measured one.", "The remaining notes are on the crystal's structure and ground state.", "A real form can lie above another if it is made at high pressure or temperature. DFT can also misrank two forms, as r²SCAN puts rutile above anatase, and hcp Co above bcc.", "Without spin–orbit coupling, the gap in r²SCAN of a compound of Pb, Bi or Po can be far wider than the real one, as it is in PbTe and Bi₂Te₃.", "With spin–orbit coupling a gap in r²SCAN is usually too narrow, so it needn't be nearer the real one than the gap without."], "values": {"refractive_index_at_long_wavelengths": 1.72, "electronic_permittivity": 2.95, "refractive_index_at_589_nm": 1.78, "abbe_number": 13, "onset_of_direct_absorption_at_1_per_μm_eV": 2.83, "onset_above_band_gap_eV": 0.06, "onset_of_direct_absorption_at_10_per_μm_eV": 4.27, "direct_absorption_at_589_nm_per_μm": 0, "efficiency_of_an_ideal_solar_cell_0.5_μm_thick_by_direct_absorption_percent": 6.4}, "structure": {"cell": {"a": 9.79}, "sites": [["Cs", "8c", 0.25, 0.25, 0.25], ["Tl", "4a", 0, 0, 0], ["Bi", "4b", 0.5, 0.5, 0.5], ["F", "24e", 0.2698, 0, 0]], "relaxed_in": "r²SCAN", "starting_structure": "a measured one from the Crystallography Open Database"}, "ground_state": {"method": "r²SCAN", "program": "dft", "energy_above_hull_meV_per_atom": 26, "magnetic_order": "none"}, "notes_on_the_results": {"notes": ["Every transition is moved up by 0.59 eV, which without the coupling would make the least direct gap 3.90 eV, as in HSE06. The coupling narrows r²SCAN's least direct gap by 1.14 eV, to 2.18 eV, which the shift makes 2.76 eV. It narrows r²SCAN's band gap by 1.14 eV, and the same change turns the 3.90 eV in HSE06 into 2.76 eV.", "Up to 10 eV, the mean ε₂, smoothed, has peaks of 2.2 at 5.5 eV, 2.4 at 6.1 eV, 1.7 at 7.5 eV and 1.7 at 9.7 eV.", "Sunlight (AM1.5G) offers 3.4 mA/cm² above the band gap of 2.76 eV, of which a film 500 nm thick on a mirror, with no reflection at its front, absorbs 2.8. With only the radiative loss of a perfect absorber with that gap, a film's efficiency would be 6.4%.", "Without the coupling, by the same functional and shift, absorption would reach 1 per μm at 3.90 eV, which is at its band gap of 3.90 eV; the index at 589 nm would be 1.72; the Abbe number would be 23.4; a film's efficiency would be 0.1%.", "The remaining notes are on the crystal's structure and ground state.", "Another structure of this formula, one from Alexandria in space group P2_1/c, lies 14 meV per atom below the crystal."]}, "run_times": {"this_property": ["r²SCAN single point (10 atoms, 4×4×4 k-mesh): 8 s on 4 vCPUs (AMD EPYC).", "HSE06 single point with band energies (10 atoms, 3×3×3 k-mesh, bands at 1 k-point): 12 s on 16 vCPUs (AMD EPYC).", "r²SCAN+SOC single point with band energies (10 atoms, 4×4×4 k-mesh, with a search for the band edges over many further k-points): 7 s on 16 vCPUs (AMD EPYC).", "r²SCAN+SOC single point with independent-particle optics (10 atoms, 4×4×4 k-mesh, 24×24×24 k-mesh for the optics, 88 empty bands): 20 min on 16 vCPUs (AMD EPYC).", "r²SCAN single point with independent-particle optics (10 atoms, 4×4×4 k-mesh, 24×24×24 k-mesh for the optics, 44 empty bands): 1.7 min on 16 vCPUs (AMD EPYC).", "r²SCAN single point with independent-particle optics (10 atoms, 4×4×4 k-mesh, 44 empty bands): 1.8 min on 4 vCPUs (AMD EPYC).", "Together these used 6.0 vCPU-hours."]}}